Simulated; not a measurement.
{"subject": "Diffusion of one P adatom on bare MgO(100)", "series": ["Adatoms on bare MgO(100), in which the adatom changes", "P adatoms on bare faces of compounds and semiconductors, in which the substrate changes"], "substrate": "The cell has Mg₄₈O₄₈ and one adatom, in 11.87 × 11.87 Å at 90°, and is 19.7 Å high. The slab was cut from the bulk crystal, with 3 planes, of which the lowest is held. Its back is bare. Its lattice constants are r²SCAN+rVV10's. The clean slab was relaxed in each semilocal method, also from one random shake, which found nothing lower by over 0.02 eV.", "method": {"r²SCAN+rVV10": "Plane-wave PAW in the DFT code, with a cutoff of 570 eV (the middle of a smooth one), 2 × 2 k-points shifted off Γ, Gaussian smearing of 0.01 eV extrapolated to zero, and a dipole correction. Spin is collinear, with a free moment. Each site and saddle is converged to 0.03 eV/Å on DFT's own forces, and each saddle's DFT curvature along its path is negative or nearly zero, unless a doubt says otherwise. Forces had an SCF tolerance of 1e-6 eV an atom, which is looser than the default. Each energy had the default, and the program's search for lower electronic states.", "rev-vdW-DF2": "Converged in the same way in the same cell, with a cutoff of 510 eV. r²SCAN+rVV10's points didn't give its barriers, so it had a search of its own, from those paths.", "PBEsol": "Converged in the same way in the same cell, with a cutoff of 510 eV. r²SCAN+rVV10's points didn't give its barriers, so it had a search of its own, from those paths.", "HSE06+D3(BJ)": "Single points on r²SCAN+rVV10's structures, at 510 eV, with the search for lower electronic states. D3 has its published weights, under which its coefficients can jump along a path, so the barriers are HSE06's without it. Only each route's highest saddle was repeated.", "search": "The learned potential PET-MAD-S v1.6.0, corrected to this case's 69 r²SCAN+rVV10 points, proposed the structures. From 6 unlike places it found 3 sites and traced 1 path between sites. Exchange with the surface's atoms isn't covered. Every energy here is DFT's, but which sites a saddle joins, and the stability of each point in other directions, rest on that corrected potential. Further rounds let routes stop at minima beneath the surface that lie above the lowest site, but DFT converged no lower route, so the sites and routes are the earlier rounds'.", "left_out": "The energies have no zero-point or thermal part, and no spin–orbit coupling. The cell is neutral, and the surface has no defects but those named."}, "known_errors": ["Against 87 measured barriers on flat faces, mostly of metals, r²SCAN+rVV10's median error is 26% (0.08 eV), more often too high than too low, which misses our mark of 20%. Between cases that share an adatom or a substrate and differ by over 0.1 eV, it has the right order in 169 of 186 pairs, with a mean error of 47% of the mean difference. The measurements have errors too, and those of different laboratories sometimes differ severalfold. Only 9 of them aren't on metals (Ge(001), Si(001), TiO2(110), graphene), and there the median error is 31% (0.09 eV), or 26% in PBEsol.", "Against 26 measured adsorption energies of metal atoms, nearly all on metals, r²SCAN+rVV10's median error is 26% (0.53 eV; always guessing the measured median gives 15%), and it binds too strongly in 21. That misses our mark of 10%.", "A harder search from other starts, begun on another potential, was made for 19 random cases of this sort (4 slower ones, on the less symmetric faces above all, had not ended, and may do worse). It changed 1 of 18 barriers by over 0.03 eV (+0.12 eV), and 3 more had a value in only one of the searches. Rearranged structures are only met by chance, and it met one over 0.1 eV below the usual search's lowest in 4 of those cases. In one its lowest site was 0.1 eV (3%) lower.", "Thicker or wider slabs of this sort weren't tried with an adatom."], "meanings": "An adsorption energy is from the clean slab and the free atom, and is negative where the atom binds. A barrier for hopping is the highest saddle on the lowest route that was found from the adatom's lowest site to a copy of it, less that site's energy. A structure counts as rearranged, and not as a site, if an atom of the slab has left its place, or if the adatom lies over 2 Å below where it would touch the slab from above (by covalent radii).", "energies_eV": {"barrier for hopping, in the easiest direction": {"PBEsol": 1.201}, "adsorption energy": {"r²SCAN+rVV10": -1.298, "rev-vdW-DF2": -1.278, "PBEsol": -1.465, "HSE06+D3(BJ)": -1.46}}, "not_found": ["r²SCAN+rVV10 has no barrier for hopping in the easiest direction, as it didn't converge on a saddle at the top of the path.", "rev-vdW-DF2 has no barrier for hopping in the easiest direction, as it didn't converge on a saddle at the top of the path."], "agreement_between_methods": ["The adsorption energy spans 0.187 eV among these 4 methods, or 14% of their mean size.", "They agree on the sign of each energy that more than one of them gives."], "rates_per_second": {"about": "At 25, 100, 250 and 400 °C, for crossing one copy of that saddle from the site that its barrier counts from, by transition-state theory with no tunnelling or recrossing. The prefactors haven't been checked against measurements, and an error of 0.1 eV in a barrier changes a rate 49-fold at 25 °C and 5.6-fold at 400 °C.", "hopping, in the easiest direction": {"prefactor": "6.2e12, 7.8e12, 1.1e13, 1.4e13 (assumed to be kT/h, so these rates may be tenfold off or more)", "PBEsol": "3.1e-8, 4.7e-4, 2.9e1, 1.4e4"}}, "sites_and_saddles_in_r²SCAN+rVV10": {"lowest site": {"nearest_neighbours_A": "1 O at 1.77, 1 Mg at 2.76, 1 Mg at 2.77, 2 Mg at 2.86", "height_over_the_clean_slab's_outermost_atom_A": 1.78, "most_displaced_atom_of_the_slab": "Mg, by 0.13 Å", "adatom's_Bader_charge_e": -0.16, "adatom's_Hirshfeld_moment_muB": 0.71, "cell's_moment_muB": 1.0, "highest_filled_and_lowest_empty_level_at_the_sampled_k_points_from_the_vacuum_eV": {"r²SCAN+rVV10": [-4.01, -3.11], "HSE06+D3(BJ)": [-4.4, -2.76]}, "atoms_around_the_adatom_A": "P 0.00 0.00 0.00; O 0.00 0.00 -1.77; Mg -1.53 1.53 -1.71; Mg 1.54 -1.54 -1.71; Mg -1.56 -1.56 -1.81; Mg 1.57 1.56 -1.81; O -2.97 -0.02 -1.80; O 0.02 2.97 -1.80; O -0.01 -2.97 -1.80; O 2.97 0.01 -1.80; Mg 0.00 0.00 -3.94"}}, "in_the_other_searches": {"rev-vdW-DF2": {"lowest site": {"nearest_neighbours_A": "1 O at 1.80, 2 Mg at 2.77, 1 Mg at 2.87, 1 Mg at 2.88", "size_of_the_adatom's_moment_muB": 0.71}}, "PBEsol": {"lowest site": {"nearest_neighbours_A": "1 O at 1.78, 2 Mg at 2.75, 2 Mg at 2.85", "size_of_the_adatom's_moment_muB": 0.69}, "saddle of the easiest hop": {"nearest_neighbours_A": "2 O at 2.33, 1 Mg at 2.51, 1 Mg at 2.52", "size_of_the_adatom's_moment_muB": 0.74}}}, "clean_surface": {"band_edges_on_a_Γ_centred_2x2_mesh_from_the_vacuum_eV": {"r²SCAN+rVV10": [-5.46, -1.36], "HSE06+D3(BJ)": [-6.11, -1.22]}, "the_same_at_the_k_points_of_the_adatom's_runs,_which_can_miss_the_edges": {"r²SCAN+rVV10": [-5.54, -1.15], "HSE06+D3(BJ)": [-6.19, -1.01]}}, "free_atom": {"moment_muB": {"r²SCAN+rVV10": 3.0, "rev-vdW-DF2": 3.0, "PBEsol": 3.0, "HSE06+D3(BJ)": 3.0}}, "run_times": ["r²SCAN+rVV10 relaxation of a clean slab (96 atoms): 101 s on 16 vCPUs (AMD EPYC).", "search for sites and paths on the learned potential PET-MAD-S v1.6.0 (97 atoms): 134 s on 8 vCPUs (AMD EPYC).", "r²SCAN+rVV10 single points that steer the search in the DFT code, 6 runs (97 atoms): 12 to 32 s each on one H100.", "search for sites and paths on the learned potential PET-MAD-S v1.6.0, corrected to the DFT points so far, 19 runs (97 atoms): 142 to 461 s each on 8 vCPUs (AMD EPYC, Intel Xeon).", "r²SCAN+rVV10 points that settle a minimum, and its search for lower states, in the DFT code, 2 runs (97 atoms): 51 to 85 s each on one H100.", "r²SCAN+rVV10 points that settle a saddle, and its search for lower states, in the DFT code, 8 runs (97 atoms): 42 to 183 s each on one H100.", "r²SCAN+rVV10 single point of a clean slab, with the search for lower states, in the DFT code (96 atoms): 78 s on 16 vCPUs (AMD EPYC).", "r²SCAN+rVV10 states of a free atom in the DFT code (1 atoms): 82 s on 8 vCPUs (Intel Xeon).", "r²SCAN+rVV10 single point of a clean slab, for its band edges, in the DFT code (96 atoms): 11 s on one H200.", "rev-vdW-DF2 relaxation of a clean slab, 2 runs (96 atoms): 23 to 86 s each on 16 vCPUs (AMD EPYC).", "rev-vdW-DF2 single point of a clean slab, with the search for lower states, in the DFT code (96 atoms): 56 s on 16 vCPUs (AMD EPYC).", "rev-vdW-DF2 states of a free atom in the DFT code (1 atoms): 55 s on 8 vCPUs (AMD EPYC 9755).", "rev-vdW-DF2 points that settle a minimum, and its search for lower states, in the DFT code (97 atoms): 111 s on one H100.", "rev-vdW-DF2 single points that steer the search in the DFT code (97 atoms): 29 s on one H100.", "rev-vdW-DF2 points that settle a saddle, and its search for lower states, in the DFT code, 3 runs (97 atoms): 55 to 86 s each on one H100.", "PBEsol relaxation of a clean slab, 2 runs (96 atoms): 11 to 59 s each on 16 vCPUs (AMD EPYC).", "PBEsol single point of a clean slab, with the search for lower states, in the DFT code (96 atoms): 64 s on 16 vCPUs (AMD EPYC).", "PBEsol states of a free atom in the DFT code (1 atoms): 15 s on 8 vCPUs (AMD EPYC).", "PBEsol points that settle a minimum, and its search for lower states, in the DFT code (97 atoms): 48 s on one H100.", "PBEsol single points that steer the search in the DFT code (97 atoms): 15 s on one H100.", "PBEsol points that settle a saddle, and its search for lower states, in the DFT code (97 atoms): 51 s on one H100.", "HSE06+D3(BJ) single point of a clean slab, with the search for lower states, in the DFT code (96 atoms): 37 s on one H200.", "HSE06+D3(BJ) states of a free atom in the DFT code (1 atoms): 77 s on 8 vCPUs (Intel Xeon).", "HSE06+D3(BJ) single point of a clean slab, for its band edges, in the DFT code (96 atoms): 11 s on one H200.", "HSE06+D3(BJ) single points, with the search for lower states, in the DFT code (97 atoms): 54 s on one H100."]}